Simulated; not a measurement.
{"formula": "YCu5Ga2", "space_group": "Immm", "property": "plasma frequency and Fermi velocity", "method": {"name": "r²SCAN", "program": "The DFT code and BoltzTraP2 26.3.1", "known_error": "In our tests on 28 metals, its plasma frequencies missed the measured ones by 13% in the median and were mostly too high, most of all in the magnets Fe and FeSn, at 1.7 and 2.6 times the measured."}, "notes": ["BoltzTraP2 interpolated the bands from 755 irreducible k-points. The sums over the Fermi surface are at 300 K, without spin–orbit coupling. The plasma frequency is Drude's, unscreened. All electrons are taken to have one mean free path λ, which isn't calculated. Correlations that make electrons heavier are left out."], "values": {"plasma_frequency_eV": 5.8, "rms_fermi_velocity_1e5_m_per_s": 7.16, "resistivity_times_mean_free_path_1e-16_ohm_m2": 10.9, "lowest_plasma_frequency_eV": 5.41, "highest_plasma_frequency_eV": 6.47, "resistivity_times_mean_free_path_along_best_axis_1e-16_ohm_m2": 8.88, "resistivity_times_mean_free_path_along_worst_axis_1e-16_ohm_m2": 12.5}, "structure": {"cell": {"a": 3.736, "b": 6.778, "c": 9.559}, "sites": [["Y", "2a", 0, 0, 0], ["Cu", "2d", 0.5, 0, 0.5], ["Cu", "8l", 0, 0.1834, 0.3679], ["Ga", "4j", 0.5, 0, 0.2476]], "relaxed_in": "r²SCAN", "starting_structure": "a calculated one from the Alexandria database"}, "ground_state": {"method": "r²SCAN", "program": "dft", "energy_above_hull_meV_per_atom": 94, "magnetic_order": "none"}, "notes_on_the_results": {"notes": ["The plasma frequency is 6.47 eV along a, 5.46 along c and 5.41 along b, with a root mean square of 5.80. On their own k-mesh, these sums have 0.38 states per eV and atom at the Fermi level.", "The resistivity times λ is 8.88 × 10⁻¹⁶ Ω m² along a, 12.1 along c and 12.5 along b, with a harmonic mean of 10.9."]}, "run_times": {"this_property": ["r²SCAN single point with band energies (8 atoms, 384 k-points, bands at 114 k-points): 32 s on 4 vCPUs (Intel Xeon).", "r²SCAN single point with band energies, 4 runs (8 atoms, 384 k-points): from 10 s (bands at 283 k-points) to 13 s (bands at 320 k-points) on 16 vCPUs, summing to 48 s.", "BoltzTraP2, band interpolation and Boltzmann transport, 3 runs (8 atoms, 6 bands): from 11 s (114 irreducible k-points) to 17 s (755 irreducible k-points) on 4 vCPUs (AMD EPYC), summing to 40 s.", "Together these used 18 vCPU-minutes."]}}